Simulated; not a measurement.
{"formula": "SrNb2O6", "space_group": "P-31m", "property": "core-level binding energy in X-ray photoemission", "of": {"line": "Nb 3d5/2"}, "method": {"name": "HSE06 without the valence electrons' spin–orbit coupling, with a core electron taken out of one atom in a supercell of 54 atoms, and the valence electrons relaxed (ΔSCF)", "program": "dft", "known_error": "In our tests without moments, this calculation in HSE06 put 15 measured lines of elements past Ti too low by 0.4 to 2.8 eV, so only differences between one element's crystals should be set against measurements."}, "notes": ["The hole leaves the supercell charged. The DFT code adds 0.52 eV for its periodic images, with the electrons' permittivity of 3.1 to 4.6 that it gives in r²SCAN.", "Counted from the valence band's top, an energy tells as much of that top as of the atom's charge, and a spectrum that is counted from the Fermi level would lie higher.", "The energies are the calculation's own, with no measured line to set their scale. In the supercell, the DFT code's search for a lower state of the electrons was off. Satellites, vibrations and surfaces are left out.", "The remaining notes are on the crystal's structure and ground state.", "In a wide-gap oxide of Ti, V, Nb, Ta, Mo or W, the gap in r²SCAN is typically 0 to 15% below the measured edge of absorption, by our tests."], "values": {"binding_energy_from_the_valence_band_top_eV": 202.91, "counted_from": "the valence band's top"}, "structure": {"cell": {"a": 5.314, "c": 5.299}, "sites": [["Sr", "1a", 0, 0, 0], ["Nb", "2d", "1/3", "2/3", 0.5], ["O", "6k", 0.3817, 0, 0.293]], "relaxed_in": "r²SCAN", "starting_structure": "a calculated one from the Alexandria database"}, "ground_state": {"method": "r²SCAN", "program": "dft", "energy_above_hull_meV_per_atom": 34, "magnetic_order": "none"}, "notes_on_the_results": {"notes": ["The same calculation in plain r²SCAN gives 204.69 eV. Part of that difference is the core's own, and alike in all of the element's crystals.", "The remaining notes are on the crystal's structure and ground state.", "The crystal lies 34 meV per atom above another structure of this formula, a measured one (COD 1530911) in space group P2_1/c."]}, "run_times": {"this_property": ["HSE06 single point (9 atoms, 4×4×4 k-mesh): 10 s on 16 vCPUs (AMD EPYC).", "r²SCAN DFPT permittivity and Born charges with their ground state (9 atoms, 81 k-points, further k-points of its own for the field's response): 9 s on 4 vCPUs (AMD EPYC).", "pydefect, image-charge correction: 1 s on 4 vCPUs (AMD EPYC).", "HSE06 ΔSCF core-level binding energy from a ground state and a spin-polarised core-hole run (54 atoms, 9 k-points): 9.7 min on 16 vCPUs (AMD EPYC).", "r²SCAN single point (9 atoms, 54 k-points): 8 s on 4 vCPUs (AMD EPYC).", "r²SCAN ΔSCF core-level binding energy from a ground state and a spin-polarised core-hole run (54 atoms, 9 k-points): 35 s on 16 vCPUs (AMD EPYC).", "Together these used 2.8 vCPU-hours."]}}